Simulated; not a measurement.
{"formula": "NaLaNb2O7", "space_group": "I-4m2", "property": "spin–orbit splittings at the band edges", "method": {"name": "r²SCAN with spin–orbit coupling", "program": "dft", "known_error": "In our tests on 11 semiconductors with no atom heavier than tellurium, r²SCAN's split-off energies were typically 5% under the measured ones (in Carrier and Wei, arXiv:cond-mat/0403409), while its gaps are usually too narrow, and its spin splittings have had only one test against measurement (Sakano et al., arXiv:1205.3005)."}, "notes": ["The bands, and so the gap, were made self-consistent with spin–orbit coupling, with no atom moved.", "Coordinates of k are in the reciprocal axes of the conventional cell.", "The remaining notes are on the crystal's structure and ground state.", "The gap in r²SCAN is typically 20 to 30% too narrow, by our tests."], "values": {"r²SCAN_gap_without_the_coupling_eV": 2.07, "r²SCAN_gap_with_the_coupling_eV": 2.07, "valence_top_at": "zone-boundary point k = (0.5, 0.5, 0)", "conduction_bottom_at": "Γ", "valence_spin_splitting_meV": 0, "valence_spin_splitting_coefficient_α_eV_Å": "under 0.05", "conduction_spin_splitting_meV": 0, "conduction_spin_splitting_coefficient_α_eV_Å": "under 0.05"}, "structure": {"cell": {"a": 3.889, "c": 21.342}, "sites": [["Na", "2a", 0, 0, 0], ["La", "2c", 0, 0.5, 0.25], ["Nb", "4f", 0, 0.5, 0.6432], ["O", "2d", 0, 0.5, 0.75], ["O", "4e", 0, 0, 0.1626], ["O", "4e", 0, 0, 0.3361], ["O", "4f", 0, 0.5, 0.56]], "relaxed_in": "r²SCAN", "starting_structure": "a calculated one from the Materials Project"}, "ground_state": {"method": "r²SCAN", "program": "dft", "energy_above_hull_meV_per_atom": 53, "magnetic_order": "none"}, "notes_on_the_results": {"notes": ["Without the coupling, neither edge is a threefold level that lies clear of the other bands, so no split-off energy is given.", "Spins at the valence edge: the band's two branches lie within 1 meV of each other. Near the zone-boundary point k = (0.5, 0.5, 0) they have no splitting that is linear in k, or one with a coefficient under 0.05 eV Å.", "Spins at the conduction edge: the band's two branches lie within 1 meV of each other. Near Γ they have no splitting that is linear in k, or one with a coefficient under 0.05 eV Å."]}, "run_times": {"this_property": ["r²SCAN+SOC single point with band energies (11 atoms, 72 k-points, with a search for the band edges over many further k-points): 10 s on 16 vCPUs (AMD EPYC)."]}}